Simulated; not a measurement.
{"material": "HfPdGe", "space_group": "P2_1/m (11)", "method": "Plane-wave PAW DFT in our DFT code, on a perfect, fully ordered crystal, which may really be disordered, or stable only at another pressure or temperature. The main method, r²SCAN, relaxed it at 0 K within its space group, and searched its primitive cell for a lower electronic or magnetic state. Its Fermi surface is in r²SCAN, PBEsol, LAK (the meta-GGA of Lebeda, Aschebrock and Kümmel), HSE06 and r²SCAN with spin–orbit coupling, all from that structure and any moments, with no further search. Spin–orbit coupling is left out unless it's named. The interpolated bands were cut into sheets at a row of energies, for a thermal mean at 295 K, and Chambers's formula was summed over the electrons' semiclassical orbits on them, without magnetic breakdown. Except in any section on phonons, the scattering isn't calculated. Every state is assumed to have either the same mean free path λ or the same relaxation time, whose size then cancels from the weak-field Hall coefficient. In r²SCAN with spin–orbit coupling the sheets are the program's coarser ones, since the run with the usual ones failed. The Hall tensors for assumed scattering in r²SCAN with spin–orbit coupling, at 295 K, and any bands' parts of them, come instead from further runs, in which our own code summed the weak-field limit of Chambers's formula over the sheets' triangles, with no orbits. Those sheets were cut at the usual accuracy.", "definitions": "The Hall tensor R is that of E = (R B) × J, and is negative for electrons. Its mean is a third of its trace. The Hall density is 1/|eR|, from that mean, and counts the carriers only for a single round pocket. ρλ is the resistivity times an equal path, and its mean is that of the mean conductivity. The Hall mobility is the size of the mean R over the mean resistivity, so in an anisotropic metal it mixes directions. It's left out where the anisotropy is extreme, or puts it above the mobility for every choice of axes. The ballistic conductance is per area of the named plane. x lies along a, y in the plane of a and b, and z at right angles to both.", "tests": "Our tests, as shares of a Hall tensor's largest component (or of 0.5e-10 m³/C, if that is more), for assumed scattering: in the main method, finer meshes and sheets moved about 4,000 metals' tensors at 0 K by a median 0.3%, about one in 100 by over 10%, and the worst by 56%. Our own sum over the triangles stands in for the orbits where the usual sheets failed, where ρλ differs over tenfold between directions, or where the tensors at 0 and 295 K lie very far apart. In PBEsol, VASP with BoltzTraP2 repeated 131 cells of up to 8 atoms within a median 2.5% for equal paths and 5% for equal times, though a tenth were over about 20% off, and the worst 73%. The finer settings moved the mean transverse magnetoresistance at 100 T nm by a median 0.3% of itself and up to 20%, where it's over 0.001%. HSE06's k-mesh is twice as coarse as the others', and neither it nor the phonons' meshes were tested.", "lab_check": "Our Hall coefficients missed their lab check, which was fixed beforehand for equal paths. In 15 nonmagnetic compounds at room temperature, two of them silicides and none an aluminide, the main method's differed from the measured ones by a median 59%, with one sign wrong, and 5 of 14 elements' signs were wrong too. For equal times the compounds' differed by 57%, with no sign wrong. With the phonons' own scattering they differed by 39%, with no sign wrong, in the 14 that gave a value. Most of the measurements are of films or were read off figures, and three doubtful ones were left out. Other studies of three of our worst misses, which we looked for only afterwards, differ from those used by up to tenfold and lie nearer to ours, so these figures may overstate our errors up to twofold.", "doubts": ["Some of these results are doubtful; see the notes after them."], "with_the_phonons'_scattering": "Its phonons weren't calculated, so its stability is unchecked too.", "Hall_coefficient_at_295_K_for_assumed_scattering_1e-10_m3_C": {"r²SCAN": {"equal_mean_free_paths": {"xx": 24.7, "xz": 0.433, "yy": 5.53, "zx": -0.361, "zz": -0.489, "mean": 9.93}, "equal_relaxation_times": {"xx": 19.9, "xz": 1.34, "yy": 14.3, "zx": 1.7, "zz": -3.63, "mean": 10.2}}, "PBEsol": {"equal_mean_free_paths": {"xx": 17.3, "xz": -1.77, "yy": 7.35, "zx": -1.18, "zz": -0.184, "mean": 8.15}, "equal_relaxation_times": {"xx": 18.0, "xz": -2.29, "yy": 14.4, "zx": -0.731, "zz": -3.48, "mean": 9.65}}, "LAK": {"equal_mean_free_paths": {"xx": 26.4, "xz": 0.895, "yy": 6.07, "zx": -0.35, "zz": -1.93, "mean": 10.2}, "equal_relaxation_times": {"xx": 19.8, "xz": 3.71, "yy": 14.1, "zx": 3.48, "zz": -4.59, "mean": 9.74}}, "HSE06": {"equal_mean_free_paths": {"xx": 30.3, "xz": 0.517, "yy": 3.11, "zx": 0.137, "zz": -0.2, "mean": 11.1}, "equal_relaxation_times": {"xx": 22.5, "xz": 3.82, "yy": 8.04, "zx": 4.31, "zz": -3.9, "mean": 8.87}}, "r²SCAN with spin–orbit coupling": {"equal_mean_free_paths": {"xx": 25.2, "xz": -0.642, "yy": 4.91, "zx": -1.0, "zz": -1.02, "mean": 9.7}, "equal_relaxation_times": {"xx": 19.6, "xz": 0.24, "yy": 12.9, "zx": 1.22, "zz": -4.59, "mean": 9.31}}}, "its_mean_for_equal_paths": {"sign": "All 5 methods with a value have it positive, though they share that assumption.", "range_across_methods_1e-10_m3_C": 2.95, "as_percent_of_their_mean_size": 30.0}, "from_that_mean": {"r²SCAN": {"sign": "as of holes", "Hall_density_1e22_per_cm3": 0.629, "Hall_density_per_atom": 0.105, "Hall_mobility_for_each_nm_of_path_cm2_V_s": 1.91}, "PBEsol": {"sign": "as of holes", "Hall_density_1e22_per_cm3": 0.766, "Hall_density_per_atom": 0.128, "Hall_mobility_for_each_nm_of_path_cm2_V_s": 1.65}, "LAK": {"sign": "as of holes", "Hall_density_1e22_per_cm3": 0.613, "Hall_density_per_atom": 0.103, "Hall_mobility_for_each_nm_of_path_cm2_V_s": 1.9}, "HSE06": {"sign": "as of holes", "Hall_density_1e22_per_cm3": 0.563, "Hall_density_per_atom": 0.0944, "Hall_mobility_for_each_nm_of_path_cm2_V_s": 2.03}, "r²SCAN with spin–orbit coupling": {"sign": "as of holes", "Hall_density_1e22_per_cm3": 0.643, "Hall_density_per_atom": 0.108, "Hall_mobility_for_each_nm_of_path_cm2_V_s": 1.82}}, "by_band_in_r²SCAN_for_equal_paths": {"about": "The bands near the Fermi level, upwards in energy, but for those with next to no part. Two that a screw axis sticks together on a face of the zone count as one.", "bands": [{"percent_of_the_conductivity": 59.5, "part_of_the_mean_Hall_coefficient_1e-10_m3_C": 24.5}, {"percent_of_the_conductivity": 40.5, "part_of_the_mean_Hall_coefficient_1e-10_m3_C": -14.6}]}, "magnetoresistance": {"about": "The rise of the resistivity in a field, in % and to no finer than 0.001, for equal paths. It depends only on the field times the path. A mean is over fields and currents along x, y and z. These values have no lab check.", "transverse_mean": {"r²SCAN": {"100 T nm": 3.1, "1000 T nm": 81.0}, "PBEsol": {"100 T nm": 3.2, "1000 T nm": 82.0}, "LAK": {"100 T nm": 3.1, "1000 T nm": 81.0}, "HSE06": {"100 T nm": 3.0, "1000 T nm": 85.0}, "r²SCAN with spin–orbit coupling": {"100 T nm": 2.8, "1000 T nm": 80.0}}, "longitudinal_mean": {"r²SCAN": {"100 T nm": 1.8, "1000 T nm": 30.0}, "PBEsol": {"100 T nm": 1.8, "1000 T nm": 29.0}, "LAK": {"100 T nm": 1.8, "1000 T nm": 30.0}, "HSE06": {"100 T nm": 1.8, "1000 T nm": 31.0}, "r²SCAN with spin–orbit coupling": {"100 T nm": 1.4, "1000 T nm": 28.0}}, "in_r²SCAN_at_100_T_nm": {"field along x": {"current along x": 2.1, "current along y": 2.3, "current along z": 5.1}, "field along y": {"current along x": 2.2, "current along y": 0.77, "current along z": 3.4}, "field along z": {"current along x": 3.6, "current along y": 2.2, "current along z": 2.5}}}, "Fermi_surface": {"r²SCAN": {"rho_lambda_1e-16_ohm_m2": {"xx": 72.0, "xz": 2.29, "yy": 32.2, "zx": 2.29, "zz": 77.9, "mean": 51.9}, "mean_speed_1e5_m_s": 3.19, "ballistic_conductance_1e15_S_m2": {"(001)": 0.11, "(100)": 0.117, "(010)": 0.192, "(110)": 0.179, "(101)": 0.112, "(011)": 0.186, "(111)": 0.174}}, "PBEsol": {"rho_lambda_1e-16_ohm_m2": {"xx": 69.3, "xz": -2.14, "yy": 30.7, "zx": -2.14, "zz": 72.9, "mean": 49.3}, "mean_speed_1e5_m_s": 3.0, "ballistic_conductance_1e15_S_m2": {"(001)": 0.117, "(100)": 0.123, "(010)": 0.202, "(110)": 0.187, "(101)": 0.122, "(011)": 0.197, "(111)": 0.184}}, "LAK": {"rho_lambda_1e-16_ohm_m2": {"xx": 74.0, "xz": 3.27, "yy": 33.5, "zx": 3.27, "zz": 79.4, "mean": 53.5}, "mean_speed_1e5_m_s": 3.24, "ballistic_conductance_1e15_S_m2": {"(001)": 0.107, "(100)": 0.114, "(010)": 0.185, "(110)": 0.172, "(101)": 0.108, "(011)": 0.18, "(111)": 0.167}}, "HSE06": {"rho_lambda_1e-16_ohm_m2": {"xx": 76.1, "xz": 0.875, "yy": 33.5, "zx": 0.875, "zz": 83.8, "mean": 54.6}, "mean_speed_1e5_m_s": 3.72, "ballistic_conductance_1e15_S_m2": {"(001)": 0.102, "(100)": 0.111, "(010)": 0.183, "(110)": 0.171, "(101)": 0.107, "(011)": 0.178, "(111)": 0.166}}, "r²SCAN with spin–orbit coupling": {"rho_lambda_1e-16_ohm_m2": {"xx": 74.0, "xz": 1.11, "yy": 32.5, "zx": 1.11, "zz": 82.7, "mean": 53.2}, "mean_speed_1e5_m_s": 3.07, "ballistic_conductance_1e15_S_m2": {"(001)": 0.105, "(100)": 0.114, "(010)": 0.189, "(110)": 0.176, "(101)": 0.11, "(011)": 0.184, "(111)": 0.171}}}, "at_0_K": {"Hall_coefficient_1e-10_m3_C": {"r²SCAN": {"equal_mean_free_paths": {"xx": 27.6, "xz": -4.29, "yy": 16.1, "zx": -6.42, "zz": -3.4, "mean": 13.4}, "equal_relaxation_times": {"xx": 23.3, "xz": 0.391, "yy": 18.0, "zx": -0.04, "zz": -3.74, "mean": 12.5}}, "PBEsol": {"equal_mean_free_paths": {"xx": 20.1, "xz": -1.2, "yy": 15.0, "zx": -1.5, "zz": -2.69, "mean": 10.8}, "equal_relaxation_times": {"xx": 23.8, "xz": -2.31, "yy": 18.9, "zx": -1.24, "zz": -3.62, "mean": 13.0}}, "LAK": {"equal_mean_free_paths": {"xx": 30.1, "xz": -2.62, "yy": 6.83, "zx": -4.45, "zz": -3.87, "mean": 11.0}, "equal_relaxation_times": {"xx": 24.8, "xz": 4.24, "yy": 16.8, "zx": 3.4, "zz": -3.4, "mean": 12.8}}, "HSE06": {"equal_mean_free_paths": {"xx": 31.9, "xz": -1.03, "yy": 6.8, "zx": -1.85, "zz": 0.448, "mean": 13.0}, "equal_relaxation_times": {"xx": 26.5, "xz": 3.93, "yy": 9.46, "zx": 4.26, "zz": -2.69, "mean": 11.1}}, "r²SCAN with spin–orbit coupling": {"equal_mean_free_paths": {"xx": 31.0, "xz": -4.19, "yy": 19.5, "zx": -5.79, "zz": -2.17, "mean": 16.1}, "equal_relaxation_times": {"xx": 25.0, "xz": 0.403, "yy": 15.6, "zx": 0.755, "zz": -3.26, "mean": 12.5}}}, "largest_change_of_a_component_with_finer_meshes_and_sheets_in_r²SCAN": {"equal_mean_free_paths": {"1e-10_m3_C": 0.058, "percent_of_the_largest_component": 0.2}, "equal_relaxation_times": {"1e-10_m3_C": 0.064, "percent_of_the_largest_component": 0.3}}}, "copper_calculated_likewise": {"Hall_coefficient_at_295_K_1e-10_m3_C": {"with_the_phonons'_scattering": {"r²SCAN": -0.399, "PBEsol": -0.389, "RPBE": -0.477}, "equal_mean_free_paths": {"r²SCAN": -0.357, "PBEsol": -0.358, "LAK": -0.35, "HSE06": -0.375}, "equal_relaxation_times": {"r²SCAN": -0.452, "PBEsol": -0.453, "LAK": -0.444, "HSE06": -0.472}}, "transverse_magnetoresistance_at_100_T_nm_percent": {"r²SCAN": 0.027, "PBEsol": 0.027, "LAK": 0.027, "HSE06": 0.028}}, "structure_in_r²SCAN": {"conventional_cell": {"lengths_A": [6.6743, 3.9421, 11.4697], "angles_deg": [90.0, 90.06, 90.0]}, "primitive_vectors_A": [[6.6743, 0.0, 0.0], [0.0, 3.9421, 0.0], [-0.0129, 0.0, 11.4697]], "fractional_sites": [["Hf", 0.0304, 0.25, 0.2076], ["Hf", 0.9696, 0.75, 0.7924], ["Hf", 0.5328, 0.25, 0.1219], ["Hf", 0.4672, 0.75, 0.8781], ["Hf", 0.6617, 0.25, 0.4208], ["Hf", 0.3383, 0.75, 0.5792], ["Pd", 0.0029, 0.25, 0.591], ["Pd", 0.9971, 0.75, 0.409], ["Pd", 0.142, 0.25, 0.9586], ["Pd", 0.858, 0.75, 0.0414], ["Pd", 0.6276, 0.25, 0.7057], ["Pd", 0.3724, 0.75, 0.2943], ["Ge", 0.2508, 0.25, 0.4158], ["Ge", 0.7492, 0.75, 0.5842], ["Ge", 0.2616, 0.25, 0.7499], ["Ge", 0.7384, 0.75, 0.2501], ["Ge", 0.7493, 0.25, 0.9156], ["Ge", 0.2507, 0.75, 0.0844]]}, "notes_on_the_results": {"doubts": ["In r²SCAN its ρλ differs 2.4-fold between directions, so a polycrystal's Hall coefficient can lie far from this mean."]}, "run_times": ["r²SCAN relaxation of the crystal, with a search for lower electronic states, in our DFT code (18 atoms): 711 s on 32 vCPUs (Intel Xeon).", "r²SCAN Fermi sheets at 295 K, with their orbits in a magnetic field, in our DFT code (18 atoms): 326 s on 16 vCPUs (Intel Xeon).", "r²SCAN Fermi sheets at 0 K, with their orbits in a magnetic field, in our DFT code, 2 runs (18 atoms): 123 to 297 s each on 16 vCPUs (AMD EPYC 9755).", "PBEsol Fermi sheets at 295 K, with their orbits in a magnetic field, in our DFT code (18 atoms): 167 s on 16 vCPUs (AMD EPYC).", "PBEsol Fermi sheets at 0 K, with their orbits in a magnetic field, in our DFT code (18 atoms): 143 s on 16 vCPUs (AMD EPYC 9755).", "LAK Fermi sheets at 295 K, with their orbits in a magnetic field, in our DFT code (18 atoms): 410 s on 16 vCPUs (AMD EPYC).", "LAK Fermi sheets at 0 K, with their orbits in a magnetic field, in our DFT code (18 atoms): 77 s on 16 vCPUs (AMD EPYC 9R45).", "HSE06 Fermi sheets at 295 K, with their orbits in a magnetic field, in our DFT code (18 atoms): 335 s on 16 vCPUs (AMD EPYC).", "HSE06 Fermi sheets at 0 K, with their orbits in a magnetic field, in our DFT code (18 atoms): 631 s on 16 vCPUs (AMD EPYC 9755).", "r²SCAN with spin–orbit coupling Fermi sheets at 295 K, with their orbits in a magnetic field, in our DFT code, in which at least one calculation stopped for want of memory, 2 runs: 202 to 304 s each on 16 vCPUs (AMD EPYC, Intel Xeon).", "r²SCAN with spin–orbit coupling Fermi sheets at 295 K, with their orbits in a magnetic field, in our DFT code (18 atoms): 161 s on 32 vCPUs (AMD EPYC).", "r²SCAN with spin–orbit coupling Fermi sheets at 0 K, with their orbits in a magnetic field, in our DFT code, in which at least one calculation stopped for want of memory: 462 s on 16 vCPUs (AMD EPYC 9755).", "r²SCAN with spin–orbit coupling Fermi sheets at 0 K, with their orbits in a magnetic field, in our DFT code (18 atoms): 211 s on 32 vCPUs (AMD EPYC).", "r²SCAN with spin–orbit coupling Fermi sheets at 295 K, for the sum over their triangles, in our DFT code, in which at least one calculation stopped for want of memory: 1,173 s on 16 vCPUs (Intel Xeon).", "r²SCAN with spin–orbit coupling Fermi sheets at 295 K, for the sum over their triangles, in our DFT code (18 atoms): 960 s on 32 vCPUs (Intel Xeon)."]}